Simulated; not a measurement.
{"material": "amorphous Si₆₆N₂₆C₈ at 2.588 g/cm³", "nominal_atomic_percent": {"C": 8.0, "N": 26.0, "Si": 66.0}, "how_its_cells_were_made": "Learned potentials (NEPs) cooled 6 melts of about 100 atoms (starting temperature 3300 to 4100 K) at 7.5 to 35 K/ps, at the stated density. Of several coolings of each, the amorphous one of lowest energy was annealed by the learned potential PET-MAD. The amorphous ones were 5 from NEP89 and 1 from the NEP fitted to PBEsol. VASP, in r²SCAN+rVV10 without spin, then relaxed each glass's atoms at 0 K. Springs hindered gas molecules from forming while it was hot. The density is an input. So fast a quench leaves far more dangling bonds than a real film has, and the composition may really crystallise or unmix.", "cell": "Number 4 of 6. One cell's values scatter about the glass's.", "atoms_in_the_cell": {"C": 8, "N": 26, "Si": 66}, "structure": {"method": "A learned potential's quench, last relaxed in r²SCAN+rVV10 by our DFT code.", "cubic_cell_side_angstrom": 11.408, "positions_angstrom": {"C": [[1.74, 8.36, 8.24], [10.86, 4.38, 11.24], [9.59, 4.44, 10.77], [11.07, 11.01, 2.18], [1.99, 2.71, 8.51], [9.02, 8.91, 10.86], [11.07, 9.73, 1.64], [9.18, 0.8, 5.47]], "N": [[6.86, 10.72, 10.35], [8.29, 2.17, 10.53], [0.26, 4.81, 8.49], [0.37, 9.32, 10.23], [9.65, 5.21, 6.47], [10.38, 2.32, 8.7], [1.12, 6.62, 10.63], [0.65, 0.07, 8.47], [7.02, 6.03, 7.14], [2.77, 4.75, 3.05], [7.75, 6.31, 9.99], [7.86, 4.0, 8.3], [1.25, 7.03, 2.11], [0.18, 2.97, 6.19], [0.41, 5.1, 4.34], [9.69, 6.91, 4.1], [6.79, 4.2, 0.33], [8.3, 6.62, 1.3], [3.29, 5.74, 0.65], [7.26, 4.06, 5.2], [10.3, 0.14, 10.74], [10.37, 7.11, 8.92], [2.88, 8.62, 0.49], [0.07, 6.82, 6.41], [9.1, 11.21, 8.48], [8.14, 8.7, 8.41]], "Si": [[3.09, 0.6, 6.12], [9.63, 8.59, 4.76], [8.03, 4.7, 6.66], [8.84, 7.6, 9.53], [0.34, 3.16, 7.93], [10.71, 5.96, 7.67], [3.51, 0.07, 10.04], [2.96, 9.6, 2.01], [4.45, 5.42, 9.12], [4.73, 2.15, 3.75], [0.47, 7.75, 9.53], [7.89, 4.1, 3.54], [6.85, 5.45, 8.75], [9.07, 3.28, 9.36], [3.26, 2.15, 11.38], [5.09, 10.81, 1.9], [4.06, 5.54, 2.2], [8.22, 8.99, 6.67], [8.04, 8.39, 0.98], [6.2, 0.55, 7.32], [3.57, 7.79, 8.73], [10.5, 0.61, 9.04], [1.32, 3.82, 5.16], [9.58, 0.79, 2.27], [1.16, 0.31, 4.79], [3.16, 4.5, 10.79], [0.41, 9.46, 4.84], [8.04, 9.36, 3.25], [10.62, 5.95, 5.18], [1.43, 0.17, 2.5], [9.04, 1.0, 0.08], [4.27, 7.65, 3.27], [6.54, 7.62, 3.9], [0.89, 8.66, 2.66], [3.44, 3.7, 7.9], [6.63, 7.45, 6.21], [4.66, 8.35, 6.78], [3.28, 7.14, 5.39], [1.34, 7.98, 6.39], [1.17, 5.45, 2.81], [2.18, 0.97, 8.21], [8.34, 6.34, 3.08], [1.5, 2.21, 1.46], [10.72, 1.77, 5.16], [9.93, 2.91, 3.12], [6.12, 9.59, 0.17], [5.82, 0.58, 9.6], [3.99, 9.11, 10.66], [5.15, 1.74, 1.34], [2.56, 3.02, 3.36], [6.65, 2.53, 11.09], [8.41, 11.35, 6.86], [2.14, 7.04, 0.57], [4.77, 2.25, 6.71], [8.09, 5.38, 0.04], [5.81, 0.03, 4.03], [4.86, 10.52, 6.03], [6.02, 4.02, 1.96], [5.49, 3.81, 5.17], [1.39, 10.05, 9.08], [0.91, 4.9, 10.14], [8.24, 10.04, 9.51], [3.36, 4.86, 5.88], [11.34, 3.97, 1.57], [8.17, 0.23, 4.02], [10.54, 9.84, 11.29]]}}, "density": {"method": "It's an input.", "g_per_cm3": 2.59}, "pressure": {"method": "The static pressure at that density, in r²SCAN+rVV10 by our DFT code.", "known_error": "It was within 1.5 GPa of VASP's in 19 films. It depends on the quench, and isn't a prediction of a deposited film's stress.", "gpa": -0.9}, "thermal_conductivity": {"method": "Calculated by the harmonic theory of Allen and Feldman, in r²SCAN+rVV10 without spin, by our plane-wave PAW DFT code. That relaxed the cell's atoms again at its volume, to 0.003 eV/Å, and found its force constants by perturbation theory, at 500 eV and the k-point (¼, ¼, ¼). They were interpolated to 4×4×4 wavevectors. The long-ranged forces of the Born charges are left out in this cell, where the filled and empty levels at that k-point, which may be a defect's, lie within 0.5 eV, and the levels there are smeared by 0.05 eV. A mode's diffusivity sums its couplings to the others by the heat flux, and we gave that sum's delta function a Gaussian's standard deviation of 1.4 meV, which is four spacings of the lower half of the modes. The modes have Bose–Einstein statistics, and the structure is frozen at every temperature. Anharmonicity, the long free paths of sound waves, any electrons' heat and a film's interfaces are left out.", "known_error": "It failed its check, and can read far too low. For 17 films of silicon nitride, silicon and carbon at room temperature, it gave a median 0.7 of the measured value, and 0.4 to 1.0 for eight in ten. It told them apart no better than one constant does. Hydrogenated silicon came out at a third of the measured value, and a bulk diamond-like carbon at under a tenth. Three carbon films read 0.8 to 1.5 at room temperature, and 0.4 to 0.9 at 100 K.", "cautions": ["Some of these results are doubtful; see the notes after them."], "at_300_k_w_per_m_k": 0.938, "along_x_y_and_z_at_300_k_w_per_m_k": [0.86, 0.986, 0.966], "by_temperature_w_per_m_k": {"100 K": 0.468, "150 K": 0.672, "200 K": 0.801, "250 K": 0.883, "300 K": 0.938, "400 K": 1.0, "500 K": 1.03, "600 K": 1.05}, "notes_on_the_results": {"cautions": ["In this cell, halving or doubling the Gaussian changes the value at 100 K by 17%."]}}, "run_times": ["r²SCAN+rVV10 relaxation, perturbation theory and Allen–Feldman sums in our DFT code (100 atoms): 600 s on 16 vCPUs (AMD EPYC)."]}